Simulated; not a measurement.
{"formula": "Sr3CeTh2As6", "space_group": "C2/m", "property": "band gap", "method": {"name": "HSE06, without phonons or spin–orbit coupling, but for the values that name the coupling", "program": "dft", "known_error": "In our three tests on gaps that end in an empty f level, HSE06 without spin–orbit coupling lay 0 to 1.1 eV above the measured optical gap."}, "notes": ["The change that spin–orbit coupling makes to the gap is from HSE06 made self-consistent with it.", "Coordinates of k are in the reciprocal axes of the conventional cell.", "The remaining notes are on the crystal's structure and ground state.", "r²SCAN leaves the 4f electron of trivalent Ce at the Fermi level, which can make an insulator a metal. A partly filled 4f shell has several states in r²SCAN, and a calculation can end in one that is up to 0.1 eV per atom above the lowest."], "caution": "The crystal's structure or ground state is in some doubt; see the notes after the results.", "structure": {"cell": {"a": 7.502, "b": 12.998, "c": 7.562, "beta": 109.31}, "sites": [["Sr", "2a", 0, 0, 0], ["Sr", "4g", 0, 0.3331, 0], ["Ce", "2d", 0, 0.5, 0.5], ["Th", "4h", 0, 0.1666, 0.5], ["As", "4i", 0.2455, 0, 0.7252], ["As", "8j", 0.24, 0.3351, 0.7255]], "relaxed_in": "r²SCAN+rVV10", "starting_structure": "a calculated one from the Alexandria database"}, "values": {"band_gap_eV": 0.86, "gap_type": "indirect", "valence_top_at": "Γ", "conduction_bottom_at": "zone-boundary point k = (0.5, 0.5, −0.5)", "least_direct_gap_eV": 1.24, "least_direct_gap_at": "zone-boundary point k = (0.5, 0.5, −0.5)", "band_gap_with_spin_orbit_eV": 0.77, "least_direct_gap_with_spin_orbit_eV": 1.1}, "ground_state": {"method": "r²SCAN+rVV10", "program": "dft", "energy_above_hull_meV_per_atom": 1, "band_gap_eV": 0.66, "band_gap_with_spin_orbit_eV": 0.58, "magnetic_order": "none"}, "notes_on_the_results": {"notes": ["The remaining notes are on the crystal's structure and ground state.", "Its Ce comes out tetravalent, with no moment, which is doubtful in a compound without N, O, F or Cl: in our tests Ce was trivalent in all 30 such compounds that had a gap and a measured structure, though most of their formulas ask for that. So the real crystal, if it exists, may have moments on Ce, and then a narrower gap or none, whatever the method's usual error."]}, "run_times": {"this_property": ["HSE06 single point with band energies, 2 runs (12 atoms): 1.9 min (18 k-points, bands at 2 k-points) and 7.4 min (45 k-points, bands at 8 k-points) on 16 vCPUs (Intel Xeon).", "HSE06+SOC single point with band energies (12 atoms, 18 k-points, bands at 2 k-points): 7.8 min on 32 vCPUs (Intel Xeon).", "Together these used 6.6 vCPU-hours."]}}